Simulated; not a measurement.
{"step": "CH2CO* → CH2* + CO*", "face": "Ir(100)", "about": "Part of a network of reactions for the thermal atomic layer deposition of Ir on itself. The slab was cut from the crystal at rev-vdW-DF2's lattice (a = 3.859 Å), and is 7.7 Å thick, with its lowest 60% of atoms held. In rev-vdW-DF2 its surface energy is 22% above that of the lowest face that was tried, (111). In rev-vdW-DF2's tests of this slab with Cl, CO and an adatom, a finer k-mesh than the energies' moved an energy of adsorption by up to 0.009 eV (0.5%), a wider cell (where the site was the same) by 0.02 eV (0.9%), and more held layers by 0.06 eV (3.3%), where the percentages are of those energies' mean size. This face is as it was cut. A real clean Ir(100) takes on a denser, nearly hexagonal top layer, which many adsorbates undo, and which wasn't calculated.", "method": "Plane-wave PAW DFT in our DFT code. rev-vdW-DF2 made the structures and vibrations, from starts that learned potentials proposed, and r²SCAN+rVV10, optB88-vdW and RPBE are single points on those structures. optB88-vdW is close kin to rev-vdW-DF2, so their agreement shows little, and RPBE has no dispersion, so it binds large fragments too weakly. A star marks what is adsorbed. Each fragment is alone in its cell on a clean face, where a film that grows is crowded and rough. Energies are electronic, with no zero-point energy unless they say so. The slab is Ir80, with its lowest 48 atoms held, in a cell of 1.19 nm² by 25 Å, with a dipole correction. Its k-mesh is 2×2 shifted for structures and 3×3 shifted for energies, which are extrapolated from a Gaussian smearing of 0.2 eV. Each energy had a search for lower electronic states. rev-vdW-DF2's also tested for a magnet, and the other methods have spin only where it found one. Wavenumbers are with the slab held still, so by the reduced mass the stretch of a bond to one of its atoms is too low, by up to about half where that atom is much the lighter. Reactants and products are each at their lowest found, and apart, from runs that aren't among those timed here. Free molecules and solids were relaxed in rev-vdW-DF2 too, in cells and meshes of their own, and each method has one cutoff for them and the slab. Atoms count as bonded within 1.22 times the sum of their covalent radii plus 0.1 Å, and hollows of different stacking aren't told apart.", "search": "The learned potential PET-MAD began 18 scans and 40 guesses with the bonds half made, and refined the lowest, which it also tried at 24 other places. Another learned potential climbed from 32 copies of the lowest tops. DFT tried 2 of the lowest paths, and a lower one may exist. Moves between sites and conformers are taken to be faster than the step. One calculator jumped between all these structures, which is the likely cause of any warning on its trajectory's energy.", "known_errors": ["Against 15 barriers of small molecules on Ru, Rh, Ir and NiAl, derived from measurements (three are those of functionals that match molecular beams, one of them RPBE), the mean absolute error was 0.41 eV (46% of the mean size) in rev-vdW-DF2, 0.50 (55%) in r²SCAN+rVV10, 0.35 (39%) in optB88-vdW and 0.16 (18%) in RPBE. On average rev-vdW-DF2 put the 7 from the gas 0.56 eV (77%) too low, the 5 splittings on the surface 0.29 eV (31%) too low and the 3 recombinations 0.28 eV (22%) too high. In rev-vdW-DF2, 29 differences between them of over 0.2 eV (0.87 on average) were 58% off, and 86% had the right sign. So rev-vdW-DF2 missed our pass mark (0.2 eV and 25%, with differences under 50% off and 85% right in sign). RPBE met it. Trends between faces are barely tested. No measured case had a halogen, a precursor or a large ligand, or was on Mo or a silicide.", "A random 162 steps were searched again on PET-MAD alone, about three times as hard and from another seed. In rev-vdW-DF2 its top was over 0.1 eV lower (about 14% of a typical barrier) in 24, and that much higher in 11. Only 10 of the lower ones were converged saddles that lead to the products, and those were at most 0.5 eV lower.", "As a test of the program alone, VASP made r²SCAN+rVV10 single points on the same structures for 1099 steps of smaller fragments without spin. Its barriers differed from our DFT code's by a mean 0.004 eV (0.6% of their mean size), and by at most 0.03."], "outcome": "The top is a saddle that was converged on DFT's forces, with a negative curvature along its mode. DFT relaxations from its two sides gave the structures before and after it. Those could stop at 0.05 eV/Å, so either may be a shelf and no true minimum.", "top_above_the_reactants_eV": {"rev-vdW-DF2": 0.55, "r²SCAN+rVV10": 0.62, "optB88-vdW": 0.52, "RPBE": 0.25, "range": "0.37 eV, 76% of their mean size (0.10 eV without RPBE)"}, "top_above_the_free_molecule_eV": {"rev-vdW-DF2": -1.84, "r²SCAN+rVV10": -2.13, "optB88-vdW": -1.78, "RPBE": -1.1, "range": "1.03 eV, 60% of their mean size (0.35 eV without RPBE)", "signs": "agree"}, "reaction_energy_eV": {"rev-vdW-DF2": -0.63, "r²SCAN+rVV10": -0.65, "optB88-vdW": -0.69, "RPBE": -0.98, "range": "0.35 eV, 47% of their mean size (0.06 eV without RPBE)", "signs": "agree"}, "rates": {"about": "By transition-state theory, at kT/h over the highest in free energy of the top and the two sides, with no tunnelling, diffusion or count of equivalent paths. Where two fragments meet, a constant is per site, and is to be multiplied by both coverages. The adsorbate's atoms vibrate harmonically on a rigid slab, with imaginary modes and those under 50 cm⁻¹ raised to that, which understates the entropy of what is loosely bound.", "°C": [200, 300, 400], "forward": {"rev-vdW-DF2_zero_point_change_to_the_top_eV": -0.06, "rev-vdW-DF2_prefactor_over_the_top_at_300_°C_per_s": "8.5e+13", "log10_rate_constant_per_s": {"rev-vdW-DF2": [8.6, 9.6, 10.4], "r²SCAN+rVV10": [7.9, 9.0, 9.8], "optB88-vdW": [8.9, 9.9, 10.5], "RPBE": [11.8, 12.3, 12.6], "range": [3.9, 3.3, 2.8], "range_without_RPBE": [1.0, 0.9, 0.7]}}, "backward": {"rev-vdW-DF2_zero_point_change_to_the_top_eV": 0.0, "rev-vdW-DF2_prefactor_over_the_top_at_300_°C_per_s": "2.2e+12", "log10_rate_constant_per_s": {"rev-vdW-DF2": [-0.2, 2.0, 3.5], "r²SCAN+rVV10": [-1.2, 1.2, 2.9], "optB88-vdW": [-0.6, 1.6, 3.2], "RPBE": [-0.8, 1.5, 3.1], "range": [1.0, 0.8, 0.6], "range_without_RPBE": [1.0, 0.8, 0.6]}}, "from_the_gas": {"about": "Of an ideal gas that is trapped at every collision, and then either leaves or takes this step, on 15 sites a nm².", "collisions_per_site_and_s_at_10_Pa": [12000.0, 11000.0, 10000.0], "log10_chance_per_collision": {"rev-vdW-DF2": [0.0, 0.0, 0.0], "r²SCAN+rVV10": [0.0, 0.0, 0.0], "optB88-vdW": [0.0, 0.0, 0.0], "RPBE": [0.0, 0.0, 0.0], "range": [0.0, 0.0, 0.0], "range_without_RPBE": [0.0, 0.0, 0.0]}}}, "in_rev-vdW-DF2": {"apart": {"CH2CO*": "C to 1 Ir; C to 2 Ir; O to 2 Ir", "CH2*": "C to 2 Ir", "CO*": "C to 1 Ir"}, "along_the_path": {"before": {"eV_against_the_top_on_the_structures_mesh": -0.2, "parting_C1–C4_Å": 1.5, "bonded": "C to 1 Ir (×2)"}, "top": {"eV_against_the_top_on_the_structures_mesh": 0.0, "parting_C1–C4_Å": 1.65, "bonded": "C to 2 Ir; C to 1 Ir"}, "after": {"eV_against_the_top_on_the_structures_mesh": -1.07, "parting_C1–C4_Å": 2.94, "bonded": "C to 2 Ir (×2)"}}, "at_the_top": {"bonds_to_the_slab_Å": {"C1–Ir(s)": [2.14, 2.33], "C4–Ir(s)": [1.91]}, "own_bonds_Å": {"C1–H2": 1.1, "C1–H3": 1.1, "C1–C4": 1.65, "C4–O5": 1.18}, "bader_charge_e": -0.23, "bader_charges_e": {"C1": -0.26, "H2": 0.08, "H3": 0.08, "C4": 0.92, "O5": -1.06}, "work_function_eV": {"clean": 5.81, "with_it": 5.75}, "d_band_centre_of_the_bonded_atoms_when_clean_eV": -2.02, "largest_move_of_a_slab_atom_Å": 0.19, "wavenumbers_cm-1": "201i 46 148 168 349 412 445 613 679 985 1002 1297 1821 2937 3036", "structure_Å": "C1 0.00 0.00 1.84; H2 0.28 -0.92 2.37; H3 0.28 0.92 2.37; C4 -1.63 0.00 2.09; O5 -2.21 0.00 3.12; Ir(s) -1.63 0.00 0.17; Ir(s) 1.20 0.00 0.07"}}, "notes": ["No barrier was sought between the gas and its adsorbed state."], "run_times": ["a search for a fragment's poses with the learned potential PET-MAD (85 atoms): 597 s on 16 vCPUs (Intel Xeon).", "a search for a step's saddles with the learned potential PET-MAD (85 atoms): 1,382 s on 16 vCPUs (Intel Xeon).", "rev-vdW-DF2 search for a saddle and its ends in our DFT code, with the learned potential PET-MAD choosing the steps (85 atoms): 846 s on 16 vCPUs (AMD EPYC).", "rev-vdW-DF2 relaxation of a slab in our DFT code (80 atoms): 58 s on 16 vCPUs (Intel Xeon).", "rev-vdW-DF2 single point on a slab in our DFT code, with a search for lower electronic states, 3 runs (80 to 85 atoms): 29 to 641 s each on 16 vCPUs (AMD EPYC).", "r²SCAN+rVV10 single point on a slab in our DFT code, with a search for lower electronic states, 2 runs (80 to 85 atoms): 193 to 623 s each on 16 vCPUs (AMD EPYC, Intel Xeon).", "optB88-vdW single point on a slab in our DFT code, with a search for lower electronic states, 2 runs (80 to 85 atoms): 49 to 152 s each on 16 vCPUs (AMD EPYC, Intel Xeon).", "RPBE single point on a slab in our DFT code, with a search for lower electronic states, 2 runs (80 to 85 atoms): 56 s each on 16 vCPUs (AMD EPYC).", "searches for saddles and their ends with a learned potential, and not DFT (85 atoms): 7 s on one shared H100.", "rev-vdW-DF2 force constants of an adsorbate by finite differences in our DFT code (85 atoms): 2,572 s on 16 vCPUs (Intel Xeon)."]}